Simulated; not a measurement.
{"formula": "AsS2", "space_group": "P-1", "property": "lattice thermal conductivity", "of": {"temperature_K": 300}, "method": {"name": "the phonons' Boltzmann equation by relaxation times, with three-phonon and isotope scattering, and wave-like tunnelling between branches, on forces from r²SCAN+rVV10", "program": "The DFT code and phono3py 4.13, with our own scripts for the force constants", "known_error": "In our tests near 300 K, some in PBEsol, crystals that were too anharmonic for this method or had imaginary modes came out at 0.3 to 4 times the measured value."}, "notes": ["An element's sites are numbered in the order in which the structure lists them.", "Wavevectors q are in the reciprocal axes of the conventional cell.", "The remaining notes are on the crystal's structure and ground state.", "The gap in r²SCAN+rVV10 is typically 20 to 30% too narrow, by our tests."], "caution": "Some of these results are doubtful; see the notes after them.", "values": {"conductivity_W_per_m_K": null}, "structure": {"cell": {"a": 3.878, "b": 5.65, "c": 7.351, "alpha": 68.69, "beta": 75.16, "gamma": 83.05}, "sites": [["As", "2i", 0.2328, 0.427, 0.2235], ["S", "2i", 0.2674, 0.7641, 0.9393], ["S", "2i", 0.4727, 0.3548, 0.6394]], "relaxed_in": "r²SCAN+rVV10", "starting_structure": "a calculated one from the Alexandria database"}, "ground_state": {"method": "r²SCAN+rVV10", "program": "dft", "energy_above_hull_meV_per_atom": 78, "magnetic_order": "none"}, "notes_on_the_results": {"notes": ["The conductivity isn't settled, since the fitted force constants give imaginary phonons, among them one of 8i cm⁻¹ at q = (1/12, 1/12, 1/6) (in the Brillouin zone of P-1), with 54% of its kinetic energy on As and 46% on S (24% on S2 and 22% on S1), which may be the fit's error or a real instability.", "With the imaginary modes simply left out, phono3py gives 1.9 W/(m K) at 300 K, as a mean over directions, with principal values from 0.74 to 2.8. That is by relaxation times and tunnelling, and without four-phonon scattering. It may be far off, and counts as no value. In our test in DFT, five real crystals with modes of up to 110i cm⁻¹ came out at 0.3 to 1.9 times their measured conductivities.", "In its harmonic spectrum, by frozen waves, a mode at Γ or on the zone's boundary is too soft, beside the calculation's noise, to be sure of its frequency or that it's real.", "The remaining notes are on the crystal's structure and ground state.", "Another structure of this formula, one from OQMD in space group C2, whose strongest bonds, judged by their lengths, form layers, lies 62 meV per atom below the crystal.", "Another structure of this formula, one from the Materials Project in space group P2_1, lies 59 meV per atom below the crystal."]}, "run_times": {"this_property": ["Drawing of randomly displaced supercells: 1 s on 4 vCPUs (AMD EPYC).", "r²SCAN+rVV10 single point, 122 runs: from 5 s (30 atoms, 15 k-points) to 17 s (30 atoms, 32 k-points) on 16 vCPUs (AMD EPYC), summing to 17 min.", "r²SCAN+rVV10 single point, 126 runs: from 10 s (18 atoms, 12 k-points) to 22 s (30 atoms, 2×2×2 k-mesh) on 4 vCPUs (AMD EPYC), summing to 30 min.", "r²SCAN DFPT permittivity and Born charges with their ground state (6 atoms, 120 k-points, further k-points of its own for the field's response): 17 s on 16 vCPUs (AMD EPYC).", "phono3py, harmonic phonons, after a fit of force constants to given forces (6 atoms, 1,989 q-points): 61 s on 16 vCPUs (AMD EPYC).", "phono3py, phonon Boltzmann transport by relaxation times with three-phonon scattering, after a fit of force constants to given forces (6 atoms, 1,989 q-points): 9.3 min on 16 vCPUs (AMD EPYC).", "Together these used 9.4 vCPU-hours."]}}